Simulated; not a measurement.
{"formula": "AlSb", "crystal": "AlSb", "space_group": "F-43m", "property": "how much a point defect lowers the lattice thermal conductivity", "of": {"defect": "Ta on Al's site", "site": "4a (0, 0, 0)", "charge": 0, "unpaired_electrons": 2, "guest's_distance_from_that_site_in_r²SCAN_Å": 0.01, "masses_amu": {"Ta": 180.9, "Al": 27.0}, "1e20_per_cm3_as_percent_of_the_atoms": 0.3}, "series": ["Defects on Al's site in AlSb, at a charge of 0, as scatterers of heat", "Ta on Al's site in AlSb, at each charge, as a scatterer of heat", "Ta on Al's site in different crystals, at a charge of 0, as a scatterer of heat"], "method": {"programs": "VASP 6.6.1 for the forces, phono3py 4.13 for three-phonon scattering and the Boltzmann equation, FourPhonon 1.3 for four-phonon scattering, and our own scripts for the sum over the three lowest branches, isotope scattering (by Tamura's formula), relaxations, force constants and T-matrix", "steps": ["The defect's spin and starting structure were taken from a separate search of ours in VASP, among several structures. By that search's energies in r²SCAN+rVV10, set against HSE06's band edges, this is its stable charge for Fermi levels from 0.46 to 1.65 eV above the valence-band top, in a gap of 1.76 eV.", "It was relaxed in r²SCAN in supercells of 64 and 216 sites, and from r²SCAN's structure in HSE06 and in PBEsol in 64, each at that method's own lattice constants, with its spin held. Since one k-point can distort a defect in the small supercell, r²SCAN relaxed it there with 4 symmetric ones, and the force that one alone then leaves was taken out of the other two methods' relaxations. Its distances and stretching constants are given for the large supercell in r²SCAN, and for the small one in the other two. ", "In each of those, force constants were calculated for the guest and its first neighbours, and for any far-moved or spin-bearing atoms and their neighbours, by moves of ±0.02 Å, with symmetry used for equivalent atoms. In r²SCAN's small supercell that was done for the nearest 17 atoms, out to about the second neighbours, and every method takes the outer ones' part from there. HSE06 and PBEsol take the change from the small supercell to the large one from r²SCAN. Further out, to about 12 Å, the change in the force constants comes from the defect's strain and the pure crystal's third-order constants.", "Each phonon's rate of scattering is the T-matrix's, which holds to all orders for one defect in an endless crystal (after Mingo and others, 2010). It's averaged over the defect's orientations, multiplied by the concentration, and added to the phonon's other rates. A rate that is given for a frequency is a weighted mean over the phonons within about 12% of it, each scaled to it as the fourth power (or within about 20% and as the square, for the pure crystal's). So near a sharp resonance it can be far from the rate at that very frequency. Mass and bonds interfere, so their separate parts don't add up to the whole. A resonance here is a frequency at which one scattering channel's phase shift rises through an odd multiple of π/2, where that channel scatters as strongly as it can. It may be sharp or very broad, and is counted only if the shift goes on by at least 0.1π before it falls back. The shifts are found with the crystal's spectrum smoothed over about 0.2% of its highest frequency, so a resonance that needs a sharper feature of that spectrum, such as a flat band's edge, isn't counted. In 200 tests on coarser grids of frequencies and wavevectors, 96% gave the same result within 3%. In the others the lowest resonance moved by up to 60%, or was found on only one grid.", "The pure crystal was relaxed in each method, at 0 K and with no thermal expansion. HSE06's was relaxed in r²SCAN with the hybrid's change in the forces and stress added, as found in a supercell of 64 atoms.", "Its harmonic force constants come from moving each atom by ±0.02 Å, in r²SCAN in a supercell of 216 atoms. HSE06's and PBEsol's are those, plus the method's own difference from r²SCAN in 64 atoms. Each supercell has one k-point, away from Γ, and a cutoff of 420 eV. The dipoles' long-range part has VASP's Born charges in PBEsol, and the electronic permittivity in r²SCAN from our DFT code. It's multiplied by 1.05 in HSE06 and 0.91 in PBEsol, as fitted to their distant force constants.", "Its third- and fourth-order constants were fitted to the forces in small, randomly shaken supercells, in r²SCAN and in PBEsol. HSE06 has no fit of its own. It takes r²SCAN's, with the third order multiplied by 1.04, the ratio of the two methods' cubic forces in one shaken supercell.", "The conductivity is the lattice's alone, with three-phonon, four-phonon and natural isotope scattering, and is a mean over directions unless one is named. Relaxation times were summed over a mesh of 29,791 wavevectors, except in the three lowest branches, which our own script summed over 6,000 distinct ones that crowd towards Γ. There the three- and four-phonon rates are interpolated, with the three-phonon ones near Γ calculated on meshes two and four times as fine. For longer waves than were calculated, both are taken to fall as the square of the frequency. What the full solution of the Boltzmann equation adds to the relaxation times' result was taken from a mesh of 9,261 wavevectors, and the tunnelling between branches was added."], "known_error": "This method missed our pass mark against measurements at 300 K. For 11 impurities that give few free carriers, r²SCAN's added thermal resistivity is typically off by a factor of 1.6, either way, where the mark was 1.5. The worst three are off by 2.5 to 3, and the conductivity itself typically by 22%. Of 21 pairs of their samples that differ clearly, 15 are in the right order. A twelfth impurity gave no result. The change in the force constants is cut off beyond the nearest atoms, in every method alike. Against r²SCAN's own forces for a frozen sound wave, on ten dopants, that put the bonds' part of the scattering off by about 10% in the middle of the acoustic band, and by a typical factor of 1.5 (2.7 at worst) at the lowest frequencies tested, either way. Against published calculations of 12 defects, r²SCAN's added resistivity is within 40% for nine. For three shallow dopants it's about two to four times smaller than theirs, which we haven't explained."}, "results": {"r²SCAN": {"mean_conductivity_at_300_K_W_per_m_K": {"pure": 62.6, "1e17 per cm³": 62.4, "1e18 per cm³": 60.4, "1e19 per cm³": 48.4, "1e20 per cm³": 23.4, "1e21 per cm³": 7.49}, "defects_per_cm3_that_lower_it_by": {"a tenth": 3.3e+18, "half": 4.8e+19}, "with_1e20_defects_per_cm3": {"fall_at_300_K_percent": 63, "added_thermal_resistivity_at_300_K_m_K_per_kW": 27, "conductivity_at_300_K_with_part_of_the_scattering_W_per_m_K": {"the change of mass alone": 26.4, "the change of the bonds alone": 37.2}, "other_conductivities_W_per_m_K": {"at 200 K": {"pure": 104, "with_defects": 30.8}, "at 400 K": {"pure": 42.9, "with_defects": 18.9}, "at 600 K": {"pure": 25.1, "with_defects": 13.7}, "with boundaries that limit free paths to 20 nm, at 300 K": {"pure": 6.33, "with_defects": 4.57}, "with boundaries that limit free paths to 100 nm, at 300 K": {"pure": 17.9, "with_defects": 9.34}, "with boundaries that limit free paths to 1000 nm, at 300 K": {"pure": 42.6, "with_defects": 15.9}}, "below_which_half_of_the_heat_is_carried_by_relaxation_times_at_300_K": {"frequency_THz": {"pure": 1.9}, "free_path_nm": {"pure": 350}}, "mean_scattering_rates_of_phonons_at_300_K_per_ns": {"0.5 THz": {"by_the_defects": 0.17, "by_their_mass_alone": 0.12, "by_their_bonds_alone": 0.049, "in_the_pure_crystal": 1.5}, "1 THz": {"by_the_defects": 5.3, "by_their_mass_alone": 4.3, "by_their_bonds_alone": 1.0, "in_the_pure_crystal": 2.8}, "1.5 THz": {"by_the_defects": 120, "by_their_mass_alone": 99, "by_their_bonds_alone": 12, "in_the_pure_crystal": 8.6}, "2 THz": {"by_the_defects": 70, "by_their_mass_alone": 44, "by_their_bonds_alone": 32, "in_the_pure_crystal": 19}, "3 THz": {"by_the_defects": 41, "by_their_mass_alone": 26, "by_their_bonds_alone": 25, "in_the_pure_crystal": 14}}}, "lowest_resonance": "none up to 3.7 THz, below which over 90% of the pure crystal's heat is carried", "the_guest's_neighbours": [{"to": "4 Sb", "distance_Å": 2.74, "stretching_constant_eV_per_Å2": 7.4}], "Al's_neighbours_in_the_pure_crystal": [{"to": "4 Sb", "distance_Å": 2.68, "stretching_constant_eV_per_Å2": 5.0}], "principal_stiffnesses_against_moving_that_atom_alone_eV_per_Å2": {"Ta": [12.3, 12.3, 12.3], "Al in the pure crystal": [8.2, 8.2, 8.2]}}, "PBEsol": {"mean_conductivity_at_300_K_W_per_m_K": {"pure": 40.7, "1e17 per cm³": 40.5, "1e18 per cm³": 39.1, "1e19 per cm³": 31.8, "1e20 per cm³": 17.4, "1e21 per cm³": 6.32}, "defects_per_cm3_that_lower_it_by": {"a tenth": 3.1e+18, "half": 6.3e+19}, "with_1e20_defects_per_cm3": {"fall_at_300_K_percent": 57, "added_thermal_resistivity_at_300_K_m_K_per_kW": 33, "conductivity_at_300_K_with_part_of_the_scattering_W_per_m_K": {"the change of mass alone": 20.2, "the change of the bonds alone": 25.6}, "other_conductivities_W_per_m_K": {"at 200 K": {"pure": 68.7, "with_defects": 23.7}, "at 400 K": {"pure": 28.0, "with_defects": 13.8}, "at 600 K": {"pure": 16.6, "with_defects": 9.75}, "with boundaries that limit free paths to 20 nm, at 300 K": {"pure": 5.02, "with_defects": 3.64}, "with boundaries that limit free paths to 100 nm, at 300 K": {"pure": 12.2, "with_defects": 6.81}, "with boundaries that limit free paths to 1000 nm, at 300 K": {"pure": 25.9, "with_defects": 11.3}}, "below_which_half_of_the_heat_is_carried_by_relaxation_times_at_300_K": {"frequency_THz": {"pure": 1.3}, "free_path_nm": {"pure": 400}}, "mean_scattering_rates_of_phonons_at_300_K_per_ns": {"0.5 THz": {"by_the_defects": 0.25, "by_their_mass_alone": 0.16, "by_their_bonds_alone": 0.09, "in_the_pure_crystal": 1.7}, "1 THz": {"by_the_defects": 11, "by_their_mass_alone": 7.5, "by_their_bonds_alone": 2.4, "in_the_pure_crystal": 3.1}, "1.5 THz": {"by_the_defects": 100, "by_their_mass_alone": 70, "by_their_bonds_alone": 39, "in_the_pure_crystal": 17}, "2 THz": {"by_the_defects": 59, "by_their_mass_alone": 26, "by_their_bonds_alone": 44, "in_the_pure_crystal": 35}, "3 THz": {"by_the_defects": 16, "by_their_mass_alone": 8.1, "by_their_bonds_alone": 11, "in_the_pure_crystal": 35}}}, "lowest_resonance": {"frequency_THz": 1.3}, "the_guest's_neighbours": [{"to": "4 Sb", "distance_Å": 2.71, "stretching_constant_eV_per_Å2": 7.8}], "Al's_neighbours_in_the_pure_crystal": [{"to": "4 Sb", "distance_Å": 2.67, "stretching_constant_eV_per_Å2": 5.0}], "principal_stiffnesses_against_moving_that_atom_alone_eV_per_Å2": {"Ta": [12.5, 12.5, 12.5], "Al in the pure crystal": [7.9, 7.9, 7.9]}}}, "structure": {"host": {"cell_in_Å": {"r²SCAN": {"a": 6.184}, "PBEsol": {"a": 6.169}}, "sites_in_r²SCAN": [["Al", "4a", 0.0, 0.0, 0.0], ["Sb", "4c", 0.25, 0.25, 0.25]], "starting_structure": "a measured one from the Crystallography Open Database"}, "the_guest's_place_in_r²SCAN_as_fractions_of_the_cell": [0.0, 0.001, 0.0], "nearby_atoms_in_r²SCAN_in_Å_from_the_guest_with_x_along_a_and_y_in_the_plane_of_a_and_b": [["Ta", 0.0, 0.0, 0.0], ["Sb", 1.58, 1.58, 1.58], ["Sb", -1.58, -1.58, 1.58], ["Sb", -1.58, 1.58, -1.58], ["Sb", 1.58, -1.59, -1.58], ["Al", 3.11, 3.11, 0.0], ["Al", -3.11, -0.01, -3.11], ["Al", 0.0, 3.11, -3.11], ["Al", 3.11, -0.01, 3.11], ["Al", 0.0, -3.12, 3.11], ["Al", 3.11, -3.12, 0.0], ["Al", 3.11, -0.01, -3.11], ["Al", -3.11, 3.11, 0.01], ["Al", -3.12, -0.01, 3.11], ["Al", -0.01, 3.11, 3.11], ["Al", -3.11, -3.12, 0.0], ["Al", 0.0, -3.12, -3.11]]}, "notes": {"on all the methods": ["These values are for this defect alone, spread at random, with no clusters or precipitates. The higher concentrations may be far more than the crystal can dissolve.", "Scattering by the defect's spin, or by its hopping between equivalent distortions, is left out.", "Spin–orbit coupling is left out.", "In r²SCAN, the added resistivity at 1e20 per cm³ changes by 1% without the finest mesh of wavevectors, by relaxation times, and by 0.48% if the second neighbours' own force constants come from the strain alone.", "The pure crystal's own force constants and scattering rates were calculated once beforehand, in 218 core-hours, which the runs below leave out."], "on PBEsol": ["Left free, it lost some of the symmetry of r²SCAN's structure in the small supercell, but gained only 3 meV by that. The single k-point lacks that symmetry too and is the likely cause, so it was relaxed again with the symmetry held, and that is the structure used."]}, "run_times": ["r²SCAN relaxation in VASP, 5 runs (64 to 216 atoms): 999 to 2,896 s each on 32 vCPUs (AMD EPYC, Intel Xeon).", "r²SCAN relaxation in VASP (64 atoms): 191 s on 16 vCPUs (AMD EPYC).", "r²SCAN force constants in VASP (64 atoms): 1,275 s on 16 vCPUs (AMD EPYC).", "the change in the force constants, and the supercell's stability, 4 runs: 1 to 2 s each on 4 vCPUs (AMD EPYC).", "r²SCAN force constants in VASP, 2 runs (216 atoms): 3,608 to 4,147 s each on 32 vCPUs (AMD EPYC).", "the T-matrix, and the Boltzmann equation in phono3py, 3 runs: 296 to 384 s each on 16 vCPUs (AMD EPYC, Intel Xeon).", "the scattering's phase shifts, for any resonances, 3 runs: 58 to 74 s each on 16 vCPUs (AMD EPYC).", "HSE06 relaxation in VASP (64 atoms): 804 s on 32 vCPUs (Intel Xeon).", "HSE06 single point, with the orbitals' phases, in VASP (64 atoms): 395 s on 32 vCPUs (Intel Xeon).", "HSE06 force constants in VASP (64 atoms): 1,877 s on 32 vCPUs (AMD EPYC).", "PBEsol relaxation in VASP, 2 runs (64 atoms): 170 to 395 s each on 16 vCPUs (AMD EPYC).", "PBEsol force constants in VASP (64 atoms): 482 s on 16 vCPUs (Intel Xeon)."]}